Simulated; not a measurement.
{"formula": "ThAl2", "space_group": "Fd-3m", "property": "relaxed structure and formation energy", "method": {"name": "r²SCAN", "program": "our DFT code", "known_error": "On alloys and other crystals with few anions or none in our tests, it missed measured formation enthalpies by 0.05 eV per atom and volumes by 1.5% on average. Its competing phases and elements may have used any of our builds. Put on one zero, their energies agreed within 0.13 meV per atom in nine of ten, but about one magnetic run in fifty ended in another state."}, "notes": ["A learned potential took the relaxation's first steps, and DFT finished it. No distortion of lower symmetry was looked for, except any that an order of spins or orbitals brings, so the crystal may be unstable against one.", "The values with spin–orbit coupling rest on a further run, with no atom moved. All the others leave it out. In our tests on ThN and ThTe, the coupling raised the formation energy by 0.01 eV per atom in our DFT code, but by 0.06 and 0.03 in VASP.", "The hull is built from a list of measured and predicted phases of these elements, in the same method. Most of those were relaxed by a learned potential and then loosely by DFT, which in a few left the potential's cell as it was.", "In our tests the cohesive energies of Th to Cm missed by up to 1 eV per atom.", "The states at the Fermi level are averaged over about 0.1 eV.", "The formation energy is relative to fcc Th and fcc Al.", "A real form can lie above another if it is made at high pressure or temperature. DFT can also misrank two forms, as r²SCAN puts rutile above anatase, and hcp Co above bcc.", "Thorium has no stable isotope, so this crystal is radioactive."], "structure": {"origin_choice": 2, "cell": {"a": 8.036}, "sites": [["Th", "8a", 0.125, 0.125, 0.125], ["Al", "16d", 0.5, 0.5, 0.5]], "relaxed_in": "r²SCAN", "before_relaxation": {"source": "a calculated one from the Materials Project", "space_group": "Fd-3m", "origin_choice": 2, "cell": {"a": 8.032}, "sites": [["Th", "8a", 0.125, 0.125, 0.125], ["Al", "16d", 0.5, 0.5, 0.5]]}}, "values": {"formation_energy_eV_per_atom": -0.443, "energy_above_hull_meV_per_atom": 58, "cohesive_energy_eV_per_atom": 4.82, "band_gap_eV": 0.0, "states_at_fermi_level_per_eV_per_atom": 0.88, "unenhanced_sommerfeld_coefficient_mJ_per_K2_per_mol_of_atoms": 2.07, "density_g_per_cm3": 7.32, "volume_Å3_per_atom": 21.63, "magnetic_order": "none", "formation_energy_with_spin_orbit_eV_per_atom": -0.452, "band_gap_with_spin_orbit_eV": 0.0, "states_at_fermi_level_with_spin_orbit_per_eV_per_atom": 0.81, "dimensions_of_bonding": 3, "is_polar": false, "nearest_neighbours_Å": {"Al–Al": 2.84, "Th–Al": 3.33}, "neighbours": {"Th": "12 Al at 3.33 Å and 4 Th at 3.48 Å", "Al": "6 Al at 2.84 Å and 6 Th at 3.33 Å [icosahedron]"}, "lowest_mixture_of_other_formulas": [{"formula": "Th3Al5", "space_group": "Cmcm", "share_of_atoms": 0.667, "formation_energy_eV_per_atom": -0.449, "structure_is_by_analogy": true}, {"formula": "ThAl3", "space_group": "P6_3/mmc", "share_of_atoms": 0.333, "formation_energy_eV_per_atom": -0.429, "structure_is_from": "the Materials Project"}], "energy_above_that_mixture_meV_per_atom": 0}, "measured": ["Measured on Al2Th (AlB2 type, P6/mmm): density 6.85 g/cm³ (powder, X-ray density).", "Measured on Al2Th (AlB2 type, P6/mmm): density 6.84 g/cm³ (powder, experimental density).", "Measured on ThAl2 (P6/mmm): formation enthalpy -140 kJ/mol (298 K, direct synthesis calorimetry).", "Measured on ThAl2 (P6/mmm): formation enthalpy -0.485 eV/atom (298 K, direct synthesis calorimetry).", "Measured on ThAl2 (P6/mmm): volume 23.13 Å³/atom (diffraction)."], "notes_on_the_results": {"notes": ["The crystal lies 58 meV per atom above another structure of this formula, a measured one (COD 2310353) in space group P6/mmm. That structure has a formation energy of −0.500 eV per atom and 23.4 Å³ per atom, and is listed with 3 atoms in its primitive cell. On its own mesh of k-points, that structure's gap is zero in r²SCAN.", "The relaxed crystal is itself among the listed phases, one from the Materials Project, and the Materials Project or the COD lists a sample in its space group.", "No lower state came from starting with parallel or opposed spins. The first, coarse run had moments, which died in the relaxation."]}, "run_times": {"relaxation_and_ground_state": ["Our DFT code, r²SCAN single point, 10 runs: from 5 s (6 atoms, 6×6×6 k-mesh, light settings) to 15 s (12 atoms, 108 k-points, spin-polarised, light settings) on 4 vCPUs (AMD EPYC), summing to 84 s.", "Our DFT code, r²SCAN relaxation, 2 runs (6 atoms, 7×7×7 k-mesh, spin-polarised, 5 steps): 11 to 14 s each on 4 vCPUs (AMD EPYC).", "Our DFT code, r²SCAN single point with band energies (6 atoms, 7×7×7 k-mesh, bands at 72 k-points): 7 s on 4 vCPUs (AMD EPYC).", "Our DFT code, r²SCAN single point with density of states (6 atoms, 5×5×5 k-mesh, 10×10×10 k-mesh for the density of states): 7 s on 4 vCPUs (AMD EPYC).", "Our DFT code, r²SCAN+SOC single point with density of states (6 atoms, 5×5×5 k-mesh, 10×10×10 k-mesh for the density of states): 7 s on 16 vCPUs (AMD EPYC).", "Together these used 10 vCPU-minutes."]}}